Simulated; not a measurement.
{"formula": "Nb2V3P2", "space_group": "C2/m", "property": "electric field gradients and quadrupole couplings", "method": {"name": "r²SCAN", "program": "dft", "known_error": "In our tests on 74 crystals, 83 quadrupole couplings of various elements lay typically 10% from the measured ones, and within 25% four times in five, though small ones can be far off."}, "notes": ["The gradients are for atoms at rest. Vzz is the tensor's principal value of largest size. A coupling is the size of eQVzz/h, for the isotope's tabulated quadrupole moment Q (Stone, IAEA, INDC(NDS)-0833, 2021). A site's number counts its element's sites in the structure's order."], "caution": "Some of these results are doubtful; see the notes after them.", "values": {"sites": {"Nb": {"Vzz_1e21_V_per_m2": 5.45, "asymmetry": 0.98, "isotope": "93Nb", "quadrupole_coupling_size_MHz": 42.1, "highest_NQR_line_MHz": 6.45}, "V1": {"Vzz_1e21_V_per_m2": -5.67, "asymmetry": 0.24, "isotope": "51V", "quadrupole_coupling_size_MHz": 7.13, "highest_NQR_line_MHz": 1.52}, "V2": {"Vzz_1e21_V_per_m2": -2.69, "asymmetry": 0.78, "isotope": "51V", "quadrupole_coupling_size_MHz": 3.38, "highest_NQR_line_MHz": 0.677}, "P": {"Vzz_1e21_V_per_m2": 2.22, "asymmetry": 0.43}}}, "structure": {"cell": {"a": 9.378, "b": 3.375, "c": 6.796, "beta": 113.43}, "sites": [["Nb", "4i", 0.3716, 0, 0.2164], ["V", "2a", 0, 0, 0], ["V", "4i", 0.1292, 0, 0.4355], ["P", "4i", 0.3349, 0, 0.7866]], "relaxed_in": "r²SCAN", "starting_structure": "a calculated one from the Alexandria database"}, "ground_state": {"method": "r²SCAN", "program": "dft", "energy_above_hull_meV_per_atom": 76, "magnetic_order": "none"}, "notes_on_the_results": {"notes": ["By Löwdin's projections, Nb's d orbitals hold 4.45 electrons, and dxy + dx²−y² − (dxz + dyz)/2 − dz² is +0.09, with z along the axis of Vzz. These counts move charge from anions to cations, so they compare only between sites with like neighbours, and to about 0.03 electron. A positive imbalance makes Vzz more positive, but uneven p orbitals, which aren't counted, often outweigh it.", "At V1, V2 and P, a coarser mesh of k-points may change the gradient by up to a quarter, or by 0.04 × 10²¹ V/m² where it is small.", "Where the asymmetry is near 1, Vzz's sign and axis say little."]}, "run_times": {"this_property": ["r²SCAN single point with electric field gradients, 2 runs (7 atoms): 16 s (1,920 k-points) and 24 s (4,125 k-points) on 16 vCPUs (AMD EPYC).", "r²SCAN single point (7 atoms, 972 k-points): 10 s on 16 vCPUs (AMD EPYC).", "Together these used 13 vCPU-minutes."]}}